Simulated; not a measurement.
{"formula": "NaCaF3", "space_group": "Pnma", "property": "refractive index and optical absorption", "method": {"name": "r²SCAN by independent particles, moved to HSE06's gap, without excitons, local fields, phonons or spin–orbit coupling", "program": "dft", "known_error": "In our tests on 54 crystals with direct gaps over 1.2 eV, it missed the refractive index measured below the gap by 3% on average, while Abbe numbers were about a quarter too high, and absorption near the edge was often only half the measured."}, "notes": ["The onsets rest on HSE06's gap, which is too narrow in such halides, and leave out excitons, which lower a real edge and so take back part of that error. In our tests on five, that gap lay from 1.5 eV under the measured edge of absorption to 0.3 above it.", "The remaining notes are on the crystal's structure and ground state.", "The gap of a halide in r²SCAN is typically 25 to 35% too narrow, by our tests."], "structure": {"cell": {"a": 5.959, "b": 8.319, "c": 5.751}, "sites": [["Na", "4c", 0.0515, 0.25, 0.507], ["Ca", "4a", 0, 0, 0], ["F", "4c", 0.4189, 0.25, 0.366], ["F", "8d", 0.1818, 0.5709, 0.323]], "relaxed_in": "r²SCAN", "starting_structure": "a guess, made by putting other elements into another crystal's structure, and relaxing or resizing it with learned potentials"}, "values": {"refractive_index_at_long_wavelengths": 1.39, "electronic_permittivity": 1.93, "refractive_index_at_589_nm": 1.4, "refractive_index_at_589_nm_by_polarisation": {"along a": 1.4, "along b": 1.39, "along c": 1.4}, "birefringence_at_long_wavelengths": 0.006, "birefringence_at_589_nm": 0.006, "abbe_number": 97, "onset_of_direct_absorption_at_1_per_μm_eV": 8.81, "onset_above_band_gap_eV": 0.06, "onset_of_direct_absorption_at_10_per_μm_eV": 9.33, "direct_absorption_at_589_nm_per_μm": 0, "efficiency_of_an_ideal_solar_cell_0.5_μm_thick_by_direct_absorption_percent": 0.0}, "ground_state": {"method": "r²SCAN", "program": "dft", "energy_above_hull_meV_per_atom": 70, "magnetic_order": "none"}, "notes_on_the_results": {"notes": ["Every transition is moved up by 1.33 eV, which makes the least direct gap 8.75 eV, as in HSE06. That is also its band gap.", "The transition across r²SCAN's least direct gap, at Γ, is allowed: its Kane energy 2|p|²/m is 1.68 eV, as a mean over polarisations (0.00 along a, 5.0 along b and 0.00 along c). Another strong transition lies only 0.14 eV higher, and isn't counted.", "Some polarisation reaches 1 per μm at 8.75 eV, and at 8.89 eV all of them do, a spread of 0.13 eV. By axis, it is first reached at 8.88 eV along a, 8.75 eV along b and 8.89 eV along c.", "Up to 16 eV, the mean ε₂, smoothed by 0.1 eV, has peaks of 3.2 at 12.2 eV and 2.1 at 14.1 eV."]}, "run_times": {"this_property": ["HSE06 single point with band energies (20 atoms, 24 k-points, bands at 4 k-points): 20 s on 16 vCPUs (Intel Xeon).", "r²SCAN single point with independent-particle optics (20 atoms, 72 k-points, 36-point k-mesh for the optics, 170 bands, k·p interpolation between the k-points): 2.0 min on 4 vCPUs (Intel Xeon).", "r²SCAN single point with independent-particle optics (20 atoms, 72 k-points, 1 k-point for the optics, 66 empty bands): 31 s on 4 vCPUs (Intel Xeon).", "Together these used 15 vCPU-minutes."]}}